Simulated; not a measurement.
{"formula": "CsBaPSe4", "space_group": "P2_1/m", "property": "band gap", "method": {"name": "HSE06, without phonons or spin–orbit coupling, but for the values that name the coupling", "program": "dft", "known_error": "In our tests on 150 semiconductors to which it gave 1 to 4 eV, HSE06 missed the measured gap by 0.3 eV on average, and was up to about 1 eV too narrow in ionic ones."}, "notes": ["Coordinates of k are in the reciprocal axes of the conventional cell."], "values": {"band_gap_eV": 2.33, "gap_type": "direct", "valence_top_at": "zone-boundary point k = (0.5, 0, 0)", "conduction_bottom_at": "zone-boundary point k = (0.5, 0, 0)", "least_direct_gap_eV": 2.33, "band_gap_with_spin_orbit_eV": 2.33}, "structure": {"cell": {"a": 6.774, "b": 7.143, "c": 10.049, "beta": 110.01}, "sites": [["Cs", "2e", 0.1753, 0.25, 0.4094], ["Ba", "2e", 0.2823, 0.25, 0.9672], ["P", "2e", 0.6651, 0.25, 0.7902], ["Se", "2e", 0.8272, 0.25, 0.0256], ["Se", "2e", 0.8845, 0.25, 0.6739], ["Se", "4f", 0.4647, -0.0011, 0.7414]], "relaxed_in": "r²SCAN+rVV10", "starting_structure": "a calculated one from the Open Quantum Materials Database"}, "ground_state": {"method": "r²SCAN+rVV10", "program": "dft", "energy_above_hull_meV_per_atom": 0, "band_gap_eV": 1.73, "magnetic_order": "none"}, "notes_on_the_results": {"notes": ["Spin–orbit coupling doesn't change the gap in r²SCAN on this structure, and so is taken not to change HSE06's."]}, "run_times": {"this_property": ["HSE06 single point with band energies (14 atoms, 24 k-points, bands at 4 k-points): 29 s on 16 vCPUs (Intel Xeon).", "r²SCAN single point (14 atoms, 24 k-points): 15 s on 4 vCPUs (Intel Xeon).", "r²SCAN single point (14 atoms, 90 k-points): 13 s on 16 vCPUs (Intel Xeon).", "r²SCAN single point with band energies (14 atoms, 24 k-points, bands at 76 k-points): 15 s on 16 vCPUs (Intel Xeon).", "r²SCAN single point with band energies, 2 runs (14 atoms, 24 k-points): 20 s (bands at 10 k-points) and 26 s (bands at 21 k-points) on 4 vCPUs (Intel Xeon).", "r²SCAN+SOC single point with band energies (14 atoms, 24 k-points, with a search for the band edges over many further k-points): 28 s on 16 vCPUs (Intel Xeon).", "Together these used 27 vCPU-minutes.", "Of these, the runs added for a study of the band edges with spin–orbit coupling (methods run: r²SCAN, r²SCAN+SOC) used 19 vCPU-minutes.", "A calculation may also rest on runs that weren't added for it."]}}